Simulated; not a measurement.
{"formula": "Ni2CuZn9", "space_group": "P-1", "property": "plasma frequency and Fermi velocity", "method": {"name": "r²SCAN", "program": "The DFT code and BoltzTraP2 26.3.1", "known_error": "In our tests on 28 metals, its plasma frequencies missed the measured ones by 13% in the median and were mostly too high, most of all in the magnets Fe and FeSn, at 1.7 and 2.6 times the measured."}, "notes": ["BoltzTraP2 interpolated the bands from 16382 irreducible k-points. The sums over the Fermi surface are at 300 K, without spin–orbit coupling. The plasma frequency is Drude's, unscreened. All electrons are taken to have one mean free path λ, which isn't calculated. Correlations that make electrons heavier are left out."], "caution": "The crystal's structure or ground state is in some doubt; see the notes after the results.", "values": {"plasma_frequency_eV": 6.16, "rms_fermi_velocity_1e5_m_per_s": 8.72, "resistivity_times_mean_free_path_1e-16_ohm_m2": 12.0, "lowest_plasma_frequency_eV": 5.82, "highest_plasma_frequency_eV": 6.68, "resistivity_times_mean_free_path_along_best_axis_1e-16_ohm_m2": 10.6, "resistivity_times_mean_free_path_along_worst_axis_1e-16_ohm_m2": 13.2}, "structure": {"cell": {"a": 4.914, "b": 4.889, "c": 6.591, "alpha": 82.21, "beta": 82.48, "gamma": 94.72}, "sites": [["Ni", "2i", 0.2568, 0.8989, 0.5792], ["Cu", "1a", 0, 0, 0], ["Zn", "1h", 0.5, 0.5, 0.5], ["Zn", "2i", -0.0064, 0.6866, 0.3363], ["Zn", "2i", 0.2244, 0.2365, 0.2654], ["Zn", "2i", 0.2598, 0.5948, 0.9157], ["Zn", "2i", 0.487, 0.1507, 0.8215]], "relaxed_in": "r²SCAN", "starting_structure": "a calculated one from the Alexandria database"}, "ground_state": {"method": "r²SCAN", "program": "dft", "energy_above_hull_meV_per_atom": 76, "magnetic_order": "none"}, "notes_on_the_results": {"notes": ["The plasma frequency is 6.68 eV at 10° from [01−1], 5.93 at 10° from [110] and 5.82 at 23° from [1−1−1], with a root mean square of 6.16. On their own k-mesh, these sums have 0.25 states per eV and atom at the Fermi level.", "The resistivity times λ is 10.6 × 10⁻¹⁶ Ω m² at 9° from [01−1], 12.7 at 14° from [110] and 13.2 at 12° from [1−1−1], with a harmonic mean of 12.0.", "The remaining notes are on the crystal's structure and ground state.", "The crystal's relaxation moved far from the starting structure."]}, "run_times": {"this_property": ["r²SCAN single point with band energies, 22 runs (12 atoms, 280 k-points): from 22 s to 66 s (both of those: bands at 320 k-points) on 16 vCPUs, summing to 12 min.", "BoltzTraP2, band interpolation and Boltzmann transport, 3 runs (12 atoms, 5 bands): from 10 s (282 irreducible k-points) to 23 s (1,986 irreducible k-points) on 4 vCPUs (Intel Xeon), summing to 44 s.", "BoltzTraP2, band interpolation and Boltzmann transport, 2 runs (12 atoms, 5 bands): 87 s (5,671 irreducible k-points) and 15 min (16,382 irreducible k-points) on 32 vCPUs (Intel Xeon).", "Together these used 12 vCPU-hours."]}}